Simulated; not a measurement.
{"formula": "Lu3Ni5O12", "space_group": "Ia-3d", "property": "band gap", "method": {"name": "HSE06, without phonons or spin–orbit coupling", "program": "dft", "known_error": "In our tests on 44 magnetic insulators of 3d metals, HSE06 missed the measured gap, mostly an edge of absorption, by 0.7 eV on average, and was usually too wide."}, "notes": ["HSE06 can hold up moments and open a false gap in a compound that is really a metal, as many with one d electron or a mixed valence are.", "The remaining notes are on the crystal's structure and ground state.", "r²SCAN+U can choose the wrong magnetic order, or give one to a crystal that really has none."], "caution": "The crystal's structure or ground state is in some doubt; see the notes after the results.", "values": {"band_gap_eV": 1.79, "gap_type": "indirect", "valence_top_at": "N", "conduction_bottom_at": "Γ", "least_direct_gap_eV": 1.86, "least_direct_gap_at": "Γ", "sizes_of_the_largest_moments_within_atomic_spheres_μB": {"Ni": 1.96, "O": 0.18}}, "structure": {"cell": {"a": 12.072}, "sites": [["Lu", "24c", 0.125, 0, 0.25], ["Ni", "16a", 0, 0, 0], ["Ni", "24d", 0.375, 0, 0.25], ["O", "96h", 0.0256, 0.0568, 0.6497]], "relaxed_in": "r²SCAN+U (U = 2.4 eV on Ni)", "starting_structure": "a calculated one from the Alexandria database"}, "ground_state": {"method": "r²SCAN+U", "program": "dft", "energy_above_hull_meV_per_atom": 116, "band_gap_eV": 0.56, "magnetic_order": "antiferromagnetic", "kind_of_order_is_decided_in_this_method": false}, "notes_on_the_results": {"notes": ["The remaining notes are on the crystal's structure and ground state.", "The magnetic order is undecided, since the order that was lowest in rougher runs has no final run on this structure.", "The pattern of the opposed spins is in doubt, since the order that was lowest in rougher runs seems to lack a change of structure by which the ground state gained.", "In its magnetic order, a distortion strains the crystal by up to 0.2% and shifts atoms by up to 0.09 Å, which is averaged out in the structure that is given."]}, "run_times": {"this_property": ["HSE06 single point with band energies (80 atoms, 4 k-points, bands at 3 k-points, spin-polarised): 2.3 min on 32 vCPUs (AMD EPYC)."]}}